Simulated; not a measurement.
{"formula": "CaFe4Al8", "space_group": "I4/mmm", "property": "phonon-limited electrical resistivity", "method": {"name": "Harmonic phonons and their coupling to each spin's electrons by linear response in PBEsol, without spin–orbit coupling, and then the Boltzmann equation with the spins held in the ground state's order, whose result our own script scales to the converged plasma energies", "program": "dft", "known_error": "It leaves out magnons and disorder of the spins, and in our tests it gave 0.24 to 0.79 times the measured resistivities of seven magnets that are ordered at 300 K, and Fe's current a polarisation of 21%, against 77% measured in a film (arXiv:2412.20531)."}, "notes": ["The mesh of phonons stands for a supercell 15 Å wide.", "The resistivity that is given without an axis is the inverse of the conductivity's mean over directions, any mean free path is a mean too, and each plasma energy a root mean square.", "Magnons and disorder of the spins are left out. They add to the resistivity and mix the two spins' currents, the more so the nearer the ordering temperature is, which isn't calculated here.", "A magnet's phonons are interpolated plainly, with no correction from the mesh for the Fermi surface, which can put λ a fifth or more off.", "These numbers are for spins that are held in order, which can itself make directions differ. If the real crystal orders only below 300 K, or not at all, then at 300 K its current isn't polarised, and any disordered moments may scatter more than the phonons do.", "It's in PBEsol since the DFT code's linear response in r²SCAN doesn't take magnets.", "The remaining notes are on the crystal's structure and ground state.", "r²SCAN can give a metal moments that are too large, or that the real one lacks, and can choose the wrong order."], "caution": "Some of these results are doubtful; see the notes after them.", "values": {"resistivity_300K_microohm_cm": 23, "resistivity_by_axis_300K_microohm_cm": {"a": 19, "c": 37}, "current_weighted_mean_free_path_300K_nm": 8.8, "currents_spin_polarisation_towards_the_majority_percent": 53, "largest_size_of_that_polarisation_along_any_direction_percent": 71, "carriers_by_spin": {"majority": {"plasma_energy_eV": 2.9, "states_at_fermi_level_per_eV_per_atom": 0.23, "electron_phonon_coupling_lambda": 0.24, "transport_electron_phonon_coupling": 0.25}, "minority": {"plasma_energy_eV": 2.4, "states_at_fermi_level_per_eV_per_atom": 0.45, "electron_phonon_coupling_lambda": 0.58, "transport_electron_phonon_coupling": 0.53}}}, "structure": {"cell": {"a": 8.757, "c": 5.032}, "sites": [["Ca", "2a", 0, 0, 0], ["Fe", "8f", 0.25, 0.25, 0.25], ["Al", "8i", 0.3392, 0, 0], ["Al", "8j", 0.2735, 0.5, 0]], "relaxed_in": "r²SCAN", "starting_structure": "a calculated one from the Materials Project"}, "ground_state": {"method": "r²SCAN", "program": "dft", "energy_above_hull_meV_per_atom": 0, "magnetic_order": "ferromagnetic"}, "notes_on_the_results": {"notes": ["The values aren't for the structure given, but for the one to which it relaxes again in PBEsol, where its volume is 3.3% smaller. The moments within its atoms' spheres are 33% below the ground state's, and its net moment is 5.42 μB per formula unit, against the ground state's 7.89.", "The current is shared between the spins by Ziman's formula, as if only phonons scattered, and no collision flipped a spin. Its polarisation is then +53% in the mean over directions, and runs from +48% to +71% with the direction.", "Any mean free path isn't scaled to the converged plasma energies, and its convergence wasn't checked. With an eighth of the points on the mesh for the Fermi surface, the resistivity differs by up to 3%. For any spin that carries much of the current, the full mesh's density of states is within 3% of the converged one. The phonons' own mesh wasn't refined. The phonons were calculated directly at none of the wavevectors that would double the primitive cell, so an instability there could be missed."]}, "run_times": {"this_property": ["PBEsol single point, 2 runs (13 atoms, spin-polarised): 8 s (45 k-points) and 17 s (500 k-points) on 4 vCPUs (AMD EPYC).", "PBEsol relaxation (13 atoms, 180 k-points, spin-polarised, 6 steps): 12 s on 16 vCPUs (AMD EPYC).", "PBEsol DFPT electron–phonon coupling with its ground state and Boltzmann resistivity (13 atoms, 6×6×6 k-mesh, 3×3×3 q-mesh, 16×16×16 fine k- and q-mesh, spin-polarised): 62 min on 60 vCPUs (Intel Xeon).", "Together these used 62 vCPU-hours."]}}